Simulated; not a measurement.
{"formula": "C13H12N4O7", "space_group": "P-1", "property": "spin–orbit splittings at the band edges", "method": {"name": "r²SCAN with spin–orbit coupling", "program": "dft", "known_error": "In our tests on 11 semiconductors with no atom heavier than tellurium, r²SCAN's split-off energies were typically 5% under the measured ones (in Carrier and Wei, arXiv:cond-mat/0403409), while its gaps are usually too narrow, and its spin splittings have had only one test against measurement (Sakano et al., arXiv:1205.3005)."}, "notes": ["The bands, and so the gap, were made self-consistent with spin–orbit coupling, with no atom moved.", "The crystal has an inversion, which with time reversal keeps every level twofold, so no band's spins are split.", "Coordinates of k are in the reciprocal axes of the conventional cell.", "The remaining notes are on the crystal's structure and ground state.", "In a crystal of molecules, the gap in r²SCAN+rVV10 was typically 35 to 45% narrower than by G₀W₀ in our tests."], "structure": {"cell": {"a": 5.727, "b": 7.978, "c": 15.172, "alpha": 86.52, "beta": 85.6, "gamma": 79.99}, "sites": [["C", "2i", 0.0255, 0.242, 0.4205], ["C", "2i", 0.0362, 0.3272, 0.9221], ["C", "2i", 0.0688, 0.2851, 0.5105], ["C", "2i", 0.0648, 0.8434, 0.7478], ["C", "2i", 0.1174, 0.2461, 0.2608], ["C", "2i", 0.1416, 0.7593, 0.1031], ["C", "2i", 0.1564, 0.771, 0.1922], ["C", "2i", 0.1705, 0.2965, 0.3456], ["C", "2i", 0.1527, 0.8493, 0.5889], ["C", "2i", 0.1726, 0.3727, 0.7704], ["C", "2i", 0.1897, 0.3931, 0.8612], ["C", "2i", 0.1975, 0.8902, 0.6733], ["C", "2i", 0.3054, 0.8322, 0.0355], ["H", "2i", 0.0227, 0.7184, 0.3191], ["H", "2i", 0.0546, 0.3392, 0.9919], ["H", "2i", 0.1027, 0.8764, 0.8126], ["H", "2i", 0.2057, 0.9275, -0.0086], ["H", "2i", 0.258, 0.8871, 0.5311], ["H", "2i", 0.2875, 0.8317, 0.22], ["H", "2i", 0.3051, 0.4042, 0.6421], ["H", "2i", 0.3273, 0.4578, 0.8807], ["H", "2i", 0.3112, 0.3927, 0.4517], ["H", "2i", 0.4062, 0.7341, -0.0062], ["H", "2i", 0.431, 0.894, 0.0667], ["H", "2i", 0.4454, 0.4938, 0.7198], ["O", "2i", 0.0493, 0.7576, 0.4237], ["O", "2i", 0.2196, 0.2168, 0.1127], ["O", "2i", 0.2412, 0.3735, 0.5166], ["O", "2i", 0.3334, 0.3809, 0.357], ["O", "2i", 0.4012, 0.3791, 0.182], ["O", "2i", 0.4297, 1.0093, 0.7603], ["O", "2i", 0.5061, 0.965, 0.3823], ["N", "2i", -0.0045, 0.2947, 0.7479], ["N", "2i", 0.2542, 0.2835, 0.1805], ["N", "2i", 0.3206, 0.4246, 0.7065], ["N", "2i", 0.3852, 0.984, 0.6841]], "relaxed_in": "r²SCAN+rVV10", "starting_structure": "a measured one from the Crystallography Open Database"}, "values": {"r²SCAN_gap_without_the_coupling_eV": 2.06, "r²SCAN_gap_with_the_coupling_eV": 2.06, "valence_top_at": "zone-boundary point k = (0, 0.5, 0.5)", "conduction_bottom_at": "zone-boundary point k = (0.5, 0.5, 0)", "valence_spin_splitting_meV": 0, "valence_spin_splitting_coefficient_α_eV_Å": 0, "conduction_spin_splitting_meV": 0, "conduction_spin_splitting_coefficient_α_eV_Å": 0}, "ground_state": {"method": "r²SCAN+rVV10", "program": "dft", "energy_above_hull_meV_per_atom": 355, "magnetic_order": "none"}, "notes_on_the_results": {"notes": ["Without the coupling, neither edge is a threefold level that lies clear of the other bands, so no split-off energy is given."]}, "run_times": {"this_property": ["r²SCAN single point, 2 runs (72 atoms): 16 s (18 k-points) and 49 s (72 k-points) on 16 vCPUs (Intel Xeon).", "r²SCAN single point with band energies, 3 runs (72 atoms, 18 k-points): from 22 s (bands at 30 k-points) to 53 s (bands at 75 k-points) on 16 vCPUs (Intel Xeon), summing to 1.9 min.", "r²SCAN+SOC single point with band energies (72 atoms, 18 k-points, with a search for the band edges over many further k-points): 47 s on 16 vCPUs (Intel Xeon).", "Together these used 60 vCPU-minutes."]}}